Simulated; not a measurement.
{"formula": "KSbF6", "space_group": "P4_2/mcm", "property": "electronic permittivity and Born charges", "method": {"name": "HSE06 perturbation theory, with the ions held, on the structure from r²SCAN", "program": "dft", "known_error": "In our tests of HSE06 on 19 crystals without moments, the electronic permittivity was typically 2% from the measured one, and at worst 35% too low."}, "notes": ["The indices and the reflectance, at normal incidence, hold well below the gap and above the vibrations, and the polarisability is by Clausius and Mossotti's relation. A single permittivity is a mean over directions, and the single index and the reflectance follow from the mean electronic permittivity. The principal indices are listed lowest first, and the birefringence is their spread.", "Tensors have x along a and y in the plane of a and b, and a Born tensor is that of the atom at its site's listed position, with a row for each direction of the field. An element's sites are numbered in the structure's order.", "The structure's stability wasn't tested in HSE06.", "The values leave out spin–orbit coupling.", "The remaining notes are on the crystal's structure and ground state.", "The gap of a halide in r²SCAN is typically 25 to 35% too narrow, by our tests."], "structure": {"cell": {"a": 5.231, "c": 9.71}, "sites": [["K", "2b", 0, 0, 0.25], ["Sb", "2c", 0.5, 0.5, 0], ["F", "4i", 0.243, 0.243, 0], ["F", "8o", 0.3181, 0.3181, 0.3632]], "relaxed_in": "r²SCAN", "starting_structure": "a calculated one from the Materials Project"}, "values": {"electronic_permittivity": 1.86, "refractive_index": 1.36, "principal_refractive_indices": [1.363, 1.363, 1.365], "birefringence": 0.003, "reflectance_below_the_gap": 0.024, "electronic_polarisability_Å3_per_formula_unit": 7.06, "electronic_permittivity_tensor": [[1.86, 0, 0], [0, 1.86, 0], [0, 0, 1.86]], "born_charges_e": [{"site": "K", "mean": 1.25, "tensor": [[1.26, 0, 0], [0, 1.26, 0], [0, 0, 1.21]]}, {"site": "Sb", "mean": 3.97, "tensor": [[3.92, -0.01, 0], [-0.01, 3.92, 0], [0, 0, 4.08]]}, {"site": "F1", "mean": -0.86, "tensor": [[-0.95, -0.31, 0], [-0.31, -0.95, 0], [0, 0, -0.69]]}, {"site": "F2", "mean": -0.87, "tensor": [[-0.82, -0.21, -0.24], [-0.21, -0.82, -0.24], [-0.25, -0.25, -0.98]]}]}, "ground_state": {"method": "r²SCAN", "program": "dft", "energy_above_hull_meV_per_atom": 0, "magnetic_order": "none"}, "run_times": {"this_property": ["HSE06 single point (16 atoms, 8 k-points): 8 s on 16 vCPUs (AMD EPYC).", "HSE06 DFPT permittivity and Born charges with their ground state (16 atoms, 8 k-points, further k-points of its own for the field's response): 32 s on 16 vCPUs (AMD EPYC).", "Together these used 11 vCPU-minutes."]}}